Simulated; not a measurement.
{"title": "Ga in place of In, by its depth in InN(0001)-2×2 with In adatoms", "sort": "surface segregation", "process": "epitaxy on InN from the vapour, or its doping, pretreatment or contamination", "equation": "Ga (deep) + In (shallow) → Ga (shallow) + In (deep)", "surface": "InN(0001)-2×2 with In adatoms: the face that ends in In, with one adatom over a second-layer atom (the T4 site) and one rest atom in each 2×2 unit. It is clean.", "series": [{"series": "surface segregation, as the crystal changes (dopant: Ga; its sublattice: cation sites; face: (0001)-2×2 with metal adatoms; cover: none)", "what_changes": "the crystal", "here": "InN"}, {"series": "surface segregation, as the dopant changes (its sublattice: cation sites; crystal: InN; face: (0001)-2×2 with metal adatoms; cover: none)", "what_changes": "the dopant", "here": "Ga"}, {"series": "surface segregation, as the face changes (dopant: Ga; its sublattice: cation sites; crystal: InN; cover: none)", "what_changes": "the face", "here": "(0001)-2×2 with metal adatoms"}], "method": {"slab": "The slab has 10 atomic layers, and was built at the bulk's r²SCAN+rVV10 lattice constants. Its lowest two layers are held, as is the underside's ending of H on three dangling bonds in four and BF₃ on the fourth. The top's reconstruction and cover were chosen, and weren't tested against others. The dopant was relaxed from the lattice's sites. No other form, such as an interstitial, was searched for. For this record DFT relaxed all but the 45 held atoms of the slab's 144 (GaIn₆₂B₃N₆₀H₉F₉), in a periodic cell of 12.25 by 12.25 Å at 120° (1.30 nm²) that is 30 Å high.", "dft": "Plane-wave PAW DFT in our DFT code, with a cutoff of 570 eV (around which the plane waves fade out), a 2×2 mesh of k-points shifted from Γ by 0.5 and 0.5 of a step, Gaussian smearing of 0.02 eV and a dipole correction. Structures were converged on r²SCAN+rVV10's own forces, to 0.03 eV/Å unless a doubt says otherwise, by our optimiser, in which a learned potential only chooses the next point. Each energy is then a single point with a search for lower electronic states, magnetic ones included. The values in HSE06-D3(BJ), rev-vdW-DF2 and RPBE are such single points on r²SCAN+rVV10's structures, and not those methods' own minima or saddles. RPBE has no dispersion term, so can put a state that dispersion binds, as it does a large adsorbed molecule, far too high.", "search": "Each slab was relaxed by DFT from the built lattice, with no search for rebuilt forms, so a lower form may exist."}, "known_errors": ["This sort of step missed our check against measurements. Against 6 measured segregation enthalpies on Si(001) and Ge(001), r²SCAN+rVV10 was off by 0.29 eV on average (53% of their mean size), and too low in 4. On the same structures the error was 0.30 eV (53%) in HSE06-D3(BJ), 0.26 eV (47%) in rev-vdW-DF2, 0.28 eV (51%) in RPBE. Of 9 differences over 0.3 eV between those cases, r²SCAN+rVV10 had the right sign in 8, and was off by 0.39 eV (72%) on average. The references are all one laboratory's, from growth that may not have reached equilibrium, and no compound was checked.", "On our structures, mostly of non-metals, VASP's single points repeated 133 of r²SCAN+rVV10's barriers to 0.008 eV on average (1% of their mean size), and 159 reaction energies to 0.012 eV (1%). A finer k-mesh moved such values by under 0.01 eV on average (under 1%), and by 0.17 eV at most.", "Segregation energies can depend more on the k-mesh than that average, where the dopant gives a carrier. A dopant can also give its carrier to the surface's own states, and its energy then needn't have levelled off by the deep reference's layer.", "Energies are electronic ones, extrapolated to no smearing, with no zero-point, thermal or entropy terms and no spin–orbit coupling. They hold for this slab and coverage, and the slab's size wasn't varied for this case."], "doubts": ["Some of these results are doubtful; see the notes after them."], "values": [{"quantity": "segregation energy to an adatom's place", "definition": "The neutral slab's energy with the Ga atom there, less that with it in the fifth atomic layer, so it's negative where the shallower site is favoured. There is one Ga atom to 130 Å² of the face, so neither state is the dilute bulk's. Where a layer has several such sites, the lowest counts.", "eV": {"r²SCAN+rVV10": 0.97, "HSE06-D3(BJ)": 0.98, "rev-vdW-DF2": 0.99, "RPBE": 1.03}, "agreement": "The slab's 3 methods with dispersion agree on the sign, and span 0.02 eV, or 2% of r²SCAN+rVV10's value. RPBE, without dispersion, has the same sign as r²SCAN+rVV10."}, {"quantity": "segregation energy to the top atomic layer (a site that bears an adatom)", "definition": "As for the value before, at this site.", "eV": {"r²SCAN+rVV10": 0.15, "HSE06-D3(BJ)": 0.06, "rev-vdW-DF2": 0.08, "RPBE": 0.0}, "agreement": "The slab's 3 methods with dispersion agree on the sign, and span 0.09 eV, or 60% of r²SCAN+rVV10's value."}, {"quantity": "segregation energy to the top atomic layer (a threefold site)", "definition": "As for the value before, at this site.", "eV": {"r²SCAN+rVV10": 0.08, "HSE06-D3(BJ)": 0.09, "rev-vdW-DF2": 0.02, "RPBE": -0.05}, "agreement": "The slab's 3 methods with dispersion agree on the sign, and span 0.07 eV. RPBE, without dispersion, has the opposite sign to r²SCAN+rVV10."}, {"quantity": "segregation energy to the third atomic layer", "definition": "As for the value before, at this site.", "eV": {"r²SCAN+rVV10": 0.01, "HSE06-D3(BJ)": 0.0, "rev-vdW-DF2": 0.02, "RPBE": 0.02}, "agreement": "The slab's 3 methods with dispersion span 0.02 eV."}], "notes": ["In HSE06-D3(BJ) the total moment of 5 of the states doesn't fit the number of electrons, since levels are partly filled over the k-points. A state with a gap may lie lower in that method."], "states": {"about": "All of these are r²SCAN+rVV10's, unless a key names another method. An atom's number is its place in the cell, and a bonded neighbour is any atom within about 1.3 times the sum of the covalent radii, which at a saddle can be a mere contact. Atoms' moments are Hirshfeld's. A slab's gap and edges are those of the whole thin slab at its k-points, surface states and underside included, so they aren't the material's own. Those points omit Γ, so they can overstate even the slab's gap, and serve only to compare states. The dipole is the whole cell's, and is positive where its positive end is on top.", "each": [{"state": "Ga in an adatom's place", "formula": "GaIn₆₂B₃N₆₀H₉F₉", "forms_relaxed_by_dft": 1, "bonded_neighbours_Å": {"Ga143": "In4 2.65, In6 2.65, In1 2.65"}, "bader_charges_e": {"Ga143": -0.05}, "moments_muB": {"cell": 1.0, "In144": 0.3, "In7": 0.22, "In9": 0.18}, "gap_eV": {"r²SCAN+rVV10": 0.0, "HSE06-D3(BJ)": 0.0}, "dipole_e_Å": 1.65, "positions_Å": "In1 4.09 0.03 20.30; In4 7.12 1.77 20.29; In6 4.10 3.52 20.30; Ga143 5.11 1.77 22.02"}, {"state": "Ga in the top atomic layer (a site that bears an adatom)", "formula": "GaIn₆₂B₃N₆₀H₉F₉", "forms_relaxed_by_dft": 1, "bonded_neighbours_Å": {"Ga6": "N16 1.89, N17 1.91, N20 1.91"}, "bader_charges_e": {"Ga6": 1.5}, "moments_muB": {"cell": 1.0, "In143": 0.4, "In4": 0.12, "In1": 0.11}, "gap_eV": {"r²SCAN+rVV10": 0.0, "HSE06-D3(BJ)": 0.0}, "dipole_e_Å": 1.65, "positions_Å": "Ga6 4.09 3.52 19.62; N16 5.03 1.90 19.39; N17 2.19 3.56 19.44; N20 5.01 5.19 19.44"}, {"state": "Ga in the top atomic layer (a threefold site)", "formula": "GaIn₆₂B₃N₆₀H₉F₉", "forms_relaxed_by_dft": 1, "bonded_neighbours_Å": {"Ga3": "N17 1.90, N13 1.91, N15 1.91"}, "bader_charges_e": {"Ga3": 1.54}, "moments_muB": {"cell": 1.0, "In142": 0.29, "In2": 0.21, "In11": 0.2}, "gap_eV": {"r²SCAN+rVV10": 0.0, "HSE06-D3(BJ)": 0.0}, "dipole_e_Å": 1.67, "positions_Å": "Ga3 1.03 1.79 19.63; N13 1.98 0.14 19.43; N15 -0.87 1.79 19.43; N17 1.98 3.42 19.43"}, {"state": "Ga in the third atomic layer", "formula": "GaIn₆₂B₃N₆₀H₉F₉", "forms_relaxed_by_dft": 2, "bonded_neighbours_Å": {"Ga28": "N16 1.92, N42 1.99, N40 1.99, N37 1.99"}, "bader_charges_e": {"Ga28": 1.66}, "moments_muB": {"cell": 1.0, "In144": 0.3, "In7": 0.21, "In9": 0.2}, "gap_eV": {"r²SCAN+rVV10": 0.0, "HSE06-D3(BJ)": 0.0}, "dipole_e_Å": 1.71, "positions_Å": "N16 5.10 1.77 19.17; Ga28 5.11 1.77 17.25; N37 4.17 0.15 16.58; N40 6.98 1.77 16.58; N42 4.16 3.40 16.59"}, {"state": "Ga in the fifth atomic layer", "formula": "GaIn₆₂B₃N₆₀H₉F₉", "forms_relaxed_by_dft": 2, "bonded_neighbours_Å": {"Ga54": "N42 1.97, N64 1.98, N65 1.99, N68 1.99"}, "bader_charges_e": {"Ga54": 1.65}, "moments_muB": {"cell": 1.0, "In142": 0.31, "In11": 0.25}, "gap_eV": {"r²SCAN+rVV10": 0.0, "HSE06-D3(BJ)": 0.0}, "dipole_e_Å": 1.67, "positions_Å": "N42 4.09 3.53 16.35; Ga54 4.09 3.53 14.38; N64 5.02 1.91 13.74; N65 2.20 3.53 13.75; N68 5.03 5.16 13.75"}]}, "notes_on_the_results": {"doubts": ["The program warned of the electronic state or energy of the state “Ga in an adatom's place” (unconfirmed state).", "The program warned of the electronic state or energy of the state “Ga in the top atomic layer (a threefold site)” (unconfirmed state).", "The program warned of the electronic state or energy of the state “Ga in the third atomic layer” (uncompensated moments, unconfirmed state)."]}, "run_times": ["r²SCAN+rVV10 relaxation in our DFT code, with the learned potential PET-MAD choosing the steps, 7 runs (144 atoms): 177 to 727 s each on 16 vCPUs (AMD EPYC, Intel Xeon).", "r²SCAN+rVV10 single point in our DFT code, with a search for lower electronic states, 7 runs (144 atoms): 871 to 3,165 s each on 16 vCPUs (AMD EPYC, Intel Xeon).", "r²SCAN+rVV10 relaxation in our DFT code, with the learned potential PET-MAD choosing the steps, 7 runs (144 atoms): 493 to 2,270 s each on 32 vCPUs (AMD EPYC, Intel Xeon).", "r²SCAN+rVV10 single point in our DFT code, with a search for lower electronic states, 7 runs (144 atoms): 530 to 2,467 s each on 32 vCPUs (AMD EPYC, Intel Xeon).", "rev-vdW-DF2 single point in our DFT code, with a search for lower electronic states, 5 runs (144 atoms): 239 to 1,584 s each on 32 vCPUs (AMD EPYC, Intel Xeon).", "RPBE single point in our DFT code, with a search for lower electronic states, 5 runs (144 atoms): 247 to 1,388 s each on 32 vCPUs (AMD EPYC, Intel Xeon).", "HSE06-D3(BJ) single point in our DFT code, with a search for lower electronic states, 5 runs (144 atoms): 38 to 43 s each on one H100."]}